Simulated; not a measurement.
{"formula": "Sr2AcGaO5", "space_group": "I4/mcm", "property": "relaxed structure and formation energy", "method": {"name": "r²SCAN", "program": "dft", "known_error": "On oxides and halides in our tests, it missed measured formation enthalpies by 0.07 eV per atom and volumes by 1% on average."}, "notes": ["A learned potential took the relaxation's first steps, and DFT finished it. No distortion of lower symmetry was looked for, except any that an order of spins or orbitals brings, so the crystal may be unstable against one.", "The values with spin–orbit coupling rest on a further run, with no atom moved. All the others leave it out.", "The hull is built from a list of measured and predicted phases of these elements, in the same method. Most of those were relaxed by a learned potential and then loosely by DFT, which in a few left the potential's cell as it was.", "A label such as O1 counts that element's sites, in the structure's order.", "Our list of phases has no other structure of this formula, so none was compared.", "Actinium has no stable isotope, so this crystal is radioactive.", "The gap in r²SCAN is typically 20 to 30% too narrow, by our tests."], "values": {"formation_energy_eV_per_atom": -2.973, "energy_above_hull_meV_per_atom": 1, "cohesive_energy_eV_per_atom": 5.66, "band_gap_eV": 4.01, "gap_is_direct": false, "least_direct_gap_eV": 4.02, "density_g_per_cm3": 6.93, "volume_Å3_per_atom": 14.7, "magnetic_order": "none", "formation_energy_with_spin_orbit_eV_per_atom": -2.97, "band_gap_with_spin_orbit_eV": 4.01, "least_direct_gap_with_spin_orbit_eV": 4.01, "dimensions_of_bonding": 3, "is_polar": false, "nearest_neighbours_Å": {"Ga–O": 1.83, "Sr–O": 2.43, "Ac–O": 2.83}, "neighbours": {"Sr": "8 O (2 at 2.43, 2 at 2.52 and 4 at 2.80 Å)", "Ga": "4 O at 1.83 Å [GaO₄ tetrahedron, angles 104 to 112°]", "Ac": "10 O (8 at 2.83 and 2 at 2.86 Å)", "O1": "4 Sr at 2.52 Å and 2 Ac at 2.86 Å", "O2": "1 Ga at 1.83 Å, 3 Sr (1 at 2.43 and 2 at 2.80 Å) and 2 Ac at 2.83 Å"}, "shortest_distances_of_other_pairs_Å": {"Sr–Ga": 3.3, "Sr–Sr": 3.31, "Ga–Ac": 3.4, "Sr–Ac": 3.81}, "lowest_mixture_of_other_formulas": [{"formula": "SrO", "space_group": "Fm-3m", "share_of_atoms": 0.4, "formation_energy_eV_per_atom": -2.976, "structure_is_from": "the Materials Project"}, {"formula": "Ac4Ga2O9", "space_group": "P2_1/c", "share_of_atoms": 0.333, "formation_energy_eV_per_atom": -3.197, "structure_is_by_analogy": true}, {"formula": "SrAcGa3O7", "space_group": "Cmm2", "share_of_atoms": 0.267, "formation_energy_eV_per_atom": -2.693, "structure_is_by_analogy": true}], "energy_above_that_mixture_meV_per_atom": 1}, "structure": {"cell": {"a": 6.808, "c": 11.42}, "sites": [["Sr", "8h", 0.172, 0.672, 0], ["Ga", "4b", 0, 0.5, 0.25], ["Ac", "4a", 0, 0, 0.25], ["O", "4c", 0, 0, 0], ["O", "16l", 0.1501, 0.6501, 0.3486]], "relaxed_in": "r²SCAN", "before_relaxation": {"source": "a calculated one from the Alexandria database", "space_group": "I4/mcm", "cell": {"a": 6.863, "c": 11.545}, "sites": [["Sr", "8h", 0.1737, 0.6737, 0], ["Ga", "4b", 0, 0.5, 0.25], ["Ac", "4a", 0, 0, 0.25], ["O", "4c", 0, 0, 0], ["O", "16l", 0.1509, 0.6509, 0.3484]]}}, "notes_on_the_results": {"notes": ["Through its 8 O, Sr shares faces with 5 Sr and 4 Ac, edges with 2 Ga, and corners with 2 Sr, 2 Ga and 4 Ac. Through its 4 O, Ga shares edges with 4 Sr and 4 Ac, and corners with 4 Sr. Through its 10 O, Ac shares faces with 8 Sr, edges with 4 Ga and 4 Ac, and corners with 8 Sr and 2 Ac.", "The formation energy is relative to fcc Sr (ferromagnetic in r²SCAN, unlike the real metal; the moments lower that metal by about 8 meV per Sr atom), α-Ga, fcc Ac and O₂ molecules.", "No moments survive from a start with parallel spins.", "The band gap is indirect, from the zone-boundary point k = (0.5, 0.5, 0) to Γ. The least direct gap lies at Γ. Here k is in the reciprocal axes of the conventional cell."]}, "run_times": {"relaxation_and_ground_state": ["The learned potential PET-MAD, first guess at the structure, which DFT may not use (18 atoms): 14 s on 4 vCPUs (AMD EPYC).", "r²SCAN single point, 3 runs (18 atoms): from 11 s (3×3×3 k-mesh) to 51 s (32 k-points, spin-polarised) on 4 vCPUs (Intel Xeon), summing to 86 s.", "r²SCAN relaxation (18 atoms, 32 k-points, 6 steps): 78 s on 4 vCPUs (Intel Xeon).", "r²SCAN single point with band energies, 2 runs (18 atoms, 32 k-points): 22 s (bands at 17 k-points) and 34 s (bands at 42 k-points) on 4 vCPUs (Intel Xeon).", "r²SCAN+SOC single point with band energies (18 atoms, 3×3×3 k-mesh, bands at 9 k-points): 45 s on 16 vCPUs (Intel Xeon).", "Together these used 28 vCPU-minutes."]}}